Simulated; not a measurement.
{"formula": "Am3SbO3", "space_group": "C2/m", "property": "magnetic ground state among collinear orders", "method": {"name": "r²SCAN", "program": "dft", "known_error": "On compounds of Ce, Yb and the actinides in our tests, it told rightly whether a magnet has a net moment or is an antiferromagnet in 29 of 41, and gave moments to 30 of 43 that have no magnetic order."}, "notes": ["The moments are spins alone, and a site's is that within a sphere whose radius is about 0.4 of its atom's shortest bond.", "A label such as Am1 counts that element's sites, in the structure's order.", "The values with spin–orbit coupling rest on a further run, with no atom moved and the spins started along c. All the others leave it out.", "The polarisation is averaged over about 0.1 eV.", "Nearly all the compounds of Am from which the hull is built are copies of like elements' compounds, so a missing competing phase is likelier than usual.", "A partly filled 5f shell has several states in r²SCAN, and a calculation can end in one that is up to 0.1 eV per atom above the lowest, with another gap and another ranking of the magnetic orders. In our tests, r²SCAN's volumes for metals with moments on americium ran from 4 to 15% too large. In our tests against measurement, r²SCAN bound trivalent americium too weakly, by about 0.8 eV for each Am atom, and tetravalent by 0.4. So it can make americium divalent where it really isn't.", "The moments on americium are the spins alone, without the orbital moment. In trivalent americium, the usual kind, the orbital moment cancels the spin, so americium may really have no moment.", "The fillings of the 5f orbitals in these states weren't compared, so some of the difference between them may not be a coupling of the spins.", "DFT can miss strong correlation in the 5f bands of americium, so the real states at the Fermi level may be quite different.", "Without a U, r²SCAN can turn an insulating oxide or halide with moments into a metal.", "r²SCAN can give a metal moments that are too large, or that the real one lacks, and can choose the wrong order."], "caution": "Some of these results are doubtful; see the notes after them.", "structure": {"cell": {"a": 13.753, "b": 3.867, "c": 12.179, "beta": 119.07}, "sites": [["Am", "4i", 0.1196, 0, 0.4396], ["Am", "4i", 0.1277, 0, 0.8999], ["Am", "4i", 0.343, 0, 0.7946], ["Sb", "4i", 0.383, 0, 0.3246], ["O", "4i", 0.0622, 0, 0.1987], ["O", "4i", 0.3076, 0, 0.5944], ["O", "4i", 0.3293, 0, 0.9794]], "relaxed_in": "r²SCAN", "starting_structure": "a guess, made by putting other elements into another crystal's structure, with its cell estimated from like compounds, by learned potentials and a fit to DFT's volumes"}, "values": {"magnetic_order": "ferromagnetic", "kind_of_order_is_decided_in_this_method": true, "net_moment_μB_per_formula_unit": 18.39, "magnetisation_T": 1.51, "site_moments_μB": {"Am1": 5.57, "Am2": 5.5, "Am3": 5.39, "Sb": -0.24, "O1": -0.11, "O2": -0.13, "O3": -0.12}, "spin_polarisation_at_fermi_level_percent": 91, "with_spin_orbit": {"sizes_of_spin_moments_μB": {"Am": {"from": 5.19, "to": 5.35}, "Sb": 0.23}, "net_spin_moment_μB_per_formula_unit": 17.81}, "without_it_on_the_same_k_points": {"sizes_of_spin_moments_μB": {"Am": {"from": 5.39, "to": 5.57}, "Sb": 0.25}, "net_spin_moment_μB_per_formula_unit": 18.37}, "list_of_orders": [{"order": "parallel spins", "energy_meV_per_magnetic_atom": 0}, {"order": "spins opposed in all of the Am2–Am2 pairs at 3.61 Å, none of the Am1–Am3 pairs at 3.69 Å, none of the Am1–Am1 pairs at 3.69 Å, none of the Am2–Am3 pairs at 3.77 Å and none of the Am1–Am2 pairs at 3.88 Å", "energy_meV_per_magnetic_atom": 23}, {"order": "spins opposed in none of the Am2–Am2 pairs at 3.61 Å, none of the Am1–Am3 pairs at 3.69 Å, all of the Am1–Am1 pairs at 3.69 Å, none of the Am2–Am3 pairs at 3.77 Å and none of the Am1–Am2 pairs at 3.88 Å", "energy_meV_per_magnetic_atom": 40}]}, "ground_state": {"method": "r²SCAN", "program": "dft", "energy_above_hull_meV_per_atom": 0}, "notes_on_the_results": {"notes": ["By their coarse meshes of k-points, the list's energies can be several meV off.", "This is the lowest state found from 34 collinear starts. The list's distances and energies, per Am, are from rougher runs with fewer k-points, on the structure relaxed from parallel spins. With the two compared states relaxed and with the full k-points, the best other state lies 22 meV per Am higher. The list leaves out further states, from +44 up."]}}